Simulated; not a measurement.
{"formula": "TiIr3", "space_group": "Pm-3m", "property": "phonon-limited electrical resistivity", "method": {"name": "Harmonic phonons and their coupling to the electrons by linear response in r²SCAN, without spin–orbit coupling, and then the Boltzmann equation, whose result our own script scales to the converged plasma energy", "program": "dft", "known_error": "In our tests it gave 0.35 to 1.6 times the measured resistivities of 37 compounds, and typically 0.85 times."}, "notes": ["The mesh of phonons stands for a supercell 12 Å wide. The electrons' smearing of 0.4 eV, with which the phonons were calculated, can hide a weak charge-density wave. For the sums over the Fermi surface, the phonons and their coupling were interpolated onto a much denser mesh.", "The wire is a square one along an edge of the cubic cell, whose walls scatter every electron diffusely. Wires in other directions may differ: in our two tests on cubic metals, they gave up to 7% more in NiAl, and about twice as much in ReO₃.", "Spin–orbit coupling is left out, which may matter with Ir.", "In our tests on 20 superconductors, λ in r²SCAN was typically 1.5 times the value inferred from experiment."], "caution": "Some of these results are doubtful; see the notes after them.", "structure": {"cell": {"a": 3.851}, "sites": [["Ti", "1a", 0, 0, 0], ["Ir", "3c", 0, 0.5, 0.5]], "relaxed_in": "r²SCAN", "starting_structure": "a measured one from the Crystallography Open Database"}, "values": {"resistivity_300K_microohm_cm": 13, "resistivity_rise_300K_percent_per_K": 0.36, "resistivity_77K_microohm_cm": 1.9, "resistivity_of_8nm_wire_along_best_of_three_axes_300K_microohm_cm": 25, "current_weighted_mean_free_path_300K_nm": 7.7, "drude_lifetime_300K_fs": 10, "electronic_thermal_conductivity_by_wiedemann_franz_300K_W_per_m_K": 55, "plasma_energy_eV": 6.0, "root_mean_square_fermi_speed_1e6_m_per_s": 0.52, "states_of_both_spins_at_fermi_level_per_eV_per_atom": 0.74, "electron_phonon_coupling_lambda": 0.43, "transport_electron_phonon_coupling": 0.47, "phonon_energy_below_which_half_of_the_transport_coupling_lies_meV": 18, "phonon_energy_below_which_half_of_the_resistivity_at_77K_lies_meV": 17}, "ground_state": {"method": "r²SCAN", "program": "dft", "energy_above_hull_meV_per_atom": 0, "magnetic_order": "none"}, "notes_on_the_results": {"notes": ["The density of states is averaged over much less than 0.1 eV, and a mean over that range differs from it.", "In μΩ cm, the resistivity is 1207 times the transport coupling, λ_tr, over the square of the plasma energy in eV, times 0.95 for how fully 300 K excites the phonons, and times 0.88 for the rest: the current favours the states that scatter least, and the bands change within kT of the Fermi level. The rise with temperature and the value at 77 K are by Ziman's formula, which at 77 K lay 10 to 80% above the full Boltzmann equation in our tests.", "The mean free path isn't scaled to the converged plasma energy, and its convergence with the mesh for the Fermi surface wasn't checked. With an eighth of the points on the mesh for the Fermi surface, the resistivity comes out 1% lower, and the wire's differs by 3%. The full mesh's density of states is within 3% of the converged one. The phonons' own mesh wasn't refined. The phonons were calculated directly at none of the wavevectors that would double the primitive cell, so an instability there could be missed.", "The remaining notes are on the crystal's structure and ground state.", "Learned potentials relaxed some other structures of this formula and put them higher, and DFT didn't calculate them, so one may still be lower."]}, "run_times": {"this_property": ["r²SCAN single point (4 atoms, 256 k-points): 4 s on 4 vCPUs (Intel Xeon 6975P-C).", "r²SCAN relaxation, 2 runs (4 atoms): 4 s (686 k-points, 4 steps) and 9 s (3,456 k-points, 2 steps) on 4 vCPUs.", "r²SCAN DFPT electron–phonon coupling with its ground state, Boltzmann resistivity and Eliashberg equations (4 atoms, 9×9×9 k-mesh, 3×3×3 q-mesh, 26×26×26 fine k- and q-mesh): 14 min on 16 vCPUs (AMD EPYC).", "Together these used 3.8 vCPU-hours."]}}